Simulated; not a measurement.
{"formula": "CsAg3Se2", "space_group": "C2/m", "property": "electronic permittivity and Born charges", "method": {"name": "HSE06 perturbation theory, with the ions held, on the structure from r²SCAN+rVV10", "program": "dft", "known_error": "In our tests of HSE06 on 19 crystals without moments, the electronic permittivity was typically 2% from the measured one, and at worst 35% too low."}, "notes": ["The structure's stability wasn't tested in HSE06.", "The remaining notes are on the crystal's structure and ground state.", "r²SCAN+rVV10 puts Cu's and Ag's filled d levels too high, so such a compound's gap is typically 0.6 to 1.1 eV too narrow, and can close."], "caution": "Some of these results are doubtful; see the notes after them.", "structure": {"cell": {"a": 16.583, "b": 4.377, "c": 9.137, "beta": 112.23}, "sites": [["Cs", "4i", 0.138, 0, 0.0459], ["Ag", "4i", 0.0573, 0, 0.4051], ["Ag", "4i", 0.3112, 0, 0.5573], ["Ag", "4i", 0.4128, 0, 0.3638], ["Se", "4i", 0.1948, 0, 0.6879], ["Se", "4i", 0.4767, 0, 0.776]], "relaxed_in": "r²SCAN+rVV10", "starting_structure": "a measured one from the Crystallography Open Database"}, "values": {"electronic_permittivity": null, "refractive_index": null, "principal_refractive_indices": null, "birefringence": null, "reflectance_below_the_gap": null, "electronic_polarisability_Å3_per_formula_unit": null, "electronic_permittivity_tensor": null, "born_charges_e": null}, "ground_state": {"method": "r²SCAN+rVV10", "program": "dft", "energy_above_hull_meV_per_atom": 0, "magnetic_order": "none"}, "notes_on_the_results": {"notes": ["The numbers that follow are only as calculated, and are too unsure to count as results. The response to a field didn't converge with the k-points of our usual mesh, and no finer one was run.", "Electronic permittivity ε∞, with the ions held: 6.86 along b, and from 5.74 to 6.62 in the plane of a and c, with a mean of 6.41. Well below the gap and above the vibrations, the mean gives a refractive index of 2.531, and the birefringence is 0.222.", "Born charges in e, as means over directions: Cs +1.51 (principal values +1.19, +1.24 and +2.10), Ag1 +0.95 (principal values +0.33, +1.03 and +1.49), Ag2 +1.04 (principal values +0.67, +1.02 and +1.44), Ag3 +1.01 (principal values +0.36, +1.26 and +1.42), Se1 −2.37 (principal values −2.89, −2.36 and −1.87), Se2 −2.15.", "Where the gap without exact exchange is narrow or closed, as it is here, HSE06's electronic permittivity can be far off."]}, "run_times": {"this_property": ["HSE06 single point (12 atoms, 36 k-points): 41 s on 16 vCPUs (Intel Xeon).", "HSE06 DFPT permittivity and Born charges with their ground state (12 atoms, 36 k-points): 23 min on 32 vCPUs (Intel Xeon).", "Together these used 12 vCPU-hours."]}}